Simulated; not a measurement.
{"formula": "VSb2F8", "space_group": "C2/c", "property": "electric field gradients and quadrupole couplings", "method": {"name": "r²SCAN+U (U = 1 eV on V)", "program": "dft", "known_error": "In our tests on 74 crystals, none a known magnet or with a U, 83 quadrupole couplings lay typically 10% from the measured ones, but small ones can be far off, and in four salts with nearly degenerate d orbitals Fe's Mössbauer splittings were mostly 1.6 to 3 times too large."}, "notes": ["The gradients are for atoms at rest. Vzz is the tensor's principal value of largest size. A coupling is the size of eQVzz/h, for the isotope's tabulated quadrupole moment Q (Stone, IAEA, INDC(NDS)-0833, 2021). A site's number counts its element's sites in the structure's order.", "Spin–orbit coupling is left out, which can move the gradients at and beside Sb. In our tests it moved some heavy elements' by next to nothing, and Bi's in Bi₂Se₃ by over half.", "The gradients are those of the magnetic state, whose order, uneven filling of the orbitals or slight distortion can give a site a gradient or an asymmetry that the structure's symmetry forbids. Where it makes a site's atoms differ, the largest is given. An NQR line leaves out the hyperfine field of that order, which would split it.", "The remaining notes are on the crystal's structure and ground state.", "In our tests on five chlorides and bromides, the gap in r²SCAN with a U was up to 1.5 eV too narrow. We have tested no fluoride, whose gap may be several eV too narrow.", "r²SCAN+U can choose the wrong magnetic order, or give one to a crystal that really has none."], "caution": "The crystal's structure or ground state is in some doubt; see the notes after the results.", "values": {"sites": {"V": {"Vzz_1e21_V_per_m2": -1.23, "asymmetry": 0.33, "isotope": "51V", "quadrupole_coupling_size_MHz": 1.54, "highest_NQR_line_MHz": 0.327}, "Sb": {"Vzz_1e21_V_per_m2": -36.2, "asymmetry": 0.04, "Vzz_axis": "at 33° to its shortest bond (to F)", "isotope": "121Sb", "quadrupole_coupling_size_MHz": 475, "highest_NQR_line_MHz": 142}, "F1": {"Vzz_1e21_V_per_m2": 8.78, "asymmetry": 0.51}, "F2": {"Vzz_1e21_V_per_m2": 11.6, "asymmetry": 0.5}, "F3": {"Vzz_1e21_V_per_m2": 13.1, "asymmetry": 0.21}, "F4": {"Vzz_1e21_V_per_m2": 8.55, "asymmetry": 0.18}}}, "structure": {"cell": {"a": 11.784, "b": 8.091, "c": 10.721, "beta": 129.26}, "sites": [["V", "4e", 0, 0.0818, 0.25], ["Sb", "8f", 0.1669, 0.2112, 0.646], ["F", "8f", 0.0164, 0.0947, 0.9002], ["F", "8f", 0.0192, 0.2536, 0.4113], ["F", "8f", 0.1071, 0.393, 0.7032], ["F", "8f", 0.2238, 0.1007, 0.3803]], "relaxed_in": "r²SCAN+U (U = 1 eV on V)", "starting_structure": "a calculated one from the Alexandria database"}, "ground_state": {"method": "r²SCAN+U", "program": "dft", "energy_above_hull_meV_per_atom": 107, "magnetic_order": "ferromagnetic", "kind_of_order_is_decided_in_this_method": false}, "notes_on_the_results": {"notes": ["Among the atoms of Sb, Vzz lies along 2 different directions.", "By Löwdin's projections, Sb's p orbital along the axis of Vzz holds 0.65 electrons, and the two across it 0.41 each on average. These counts move charge from anions to cations, so they compare only between sites with like neighbours, and to about 0.03 electron. In our tests such counts followed large changes of a gradient, but not always those of about 10%.", "The remaining notes are on the crystal's structure and ground state.", "The crystal's relaxation moved far from the starting structure.", "The magnetic order is undecided, since the lowest states are too close to rank with confidence."]}, "run_times": {"this_property": ["r²SCAN+U single point with electric field gradients (22 atoms, 120 k-points, spin-polarised): 34 s on 16 vCPUs (AMD EPYC).", "r²SCAN+U single point (22 atoms, 120 k-points, spin-polarised): 46 s on 16 vCPUs (AMD EPYC).", "Together these used 21 vCPU-minutes."]}}